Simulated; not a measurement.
{"formula": "AgGaSe2", "space_group": "I-42d", "property": "lattice thermal conductivity", "of": {"temperature_K": 600}, "method": {"name": "the phonons' Boltzmann equation with three-phonon, four-phonon and isotope scattering, and wave-like tunnelling between branches, on forces from r²SCAN+rVV10", "program": "The DFT code, phono3py 4.13 and FourPhonon 1.3, with our own scripts for the force constants", "known_error": "In our tests near 300 K, some in PBEsol, crystals that were too anharmonic for this method or had imaginary modes came out at 0.3 to 4 times the measured value."}, "notes": ["Wavevectors q are in the reciprocal axes of the conventional cell.", "The remaining notes are on the crystal's structure and ground state.", "r²SCAN+rVV10 puts Cu's and Ag's filled d levels too high, so such a compound's gap is typically 0.6 to 1.1 eV too narrow, and can close."], "caution": "Some of these results are doubtful; see the notes after them.", "structure": {"cell": {"a": 5.989, "c": 10.916}, "sites": [["Ag", "4a", 0, 0, 0], ["Ga", "4b", 0, 0, 0.5], ["Se", "8d", 0.2813, 0.25, 0.125]], "relaxed_in": "r²SCAN+rVV10", "starting_structure": "a calculated one from the Open Quantum Materials Database"}, "values": {"conductivity_W_per_m_K": null}, "ground_state": {"method": "r²SCAN+rVV10", "program": "dft", "energy_above_hull_meV_per_atom": 0, "magnetic_order": "none"}, "notes_on_the_results": {"notes": ["The conductivity isn't settled, since in displacements as large as thermal motion's at 600 K the cubic forces are 31.3% of the harmonic ones, and we trust force constants of the lattice at rest only up to 30%. The fitted force constants give no imaginary phonon.", "Its phonons' widths are on average 13.9% of their frequencies, where we trust this perturbation theory only up to 8%. Without four-phonon scattering, whose calculated rates are unsure once they are so high, the mean width would be 8.8%. The solution itself came to 0.39 W/(m K), as a mean over directions. That and the figures below may be far off, and count as no values. In our tests, crystals that were too anharmonic mostly came out at 0.4 to 0.9 times their measured conductivities, but CuI at 4 times. The force constants were fitted to the forces in 140 randomly displaced supercells, with Born charges found by perturbation theory with r²SCAN.", "By direction, the solution came to 0.40 W/(m K) in the plane of a and b, and 0.37 along c.", "The heat capacity is 1.67 MJ/(m³ K). In displacements as large as classical thermal motion's, the cubic forces are 31% of the harmonic ones. The strongest bonds set that figure, which says little of a loosely held atom. Over all the modes, most of which carry little heat, the phonons' widths are on average 13.9% of their frequencies, and would be 8.8% without four-phonon scattering. Four-phonon collisions make 48% of the scattering of those that carry the heat.", "Half of the heat is carried by phonons below 42 cm⁻¹, and nine tenths below 118, in a spectrum that reaches 267 and whose widest gap runs from 207 to 237. Half is carried by free paths of over 1.4 nm, in modes that hold 3.2% of the heat capacity. Half is carried by phonons that are faster than 1.3 km/s, and half by those that live longer than 1.1 ps. These medians follow whichever modes still carry the heat, so more scattering can raise them.", "By frequency, in steps of 20 cm⁻¹ from zero, the shares of the heat are 17, 31, 15, 10, 14, 4, 2, 2, 0 and 1%, with 4% above 200. By branch, counted from the lowest at each wavevector, the first 6 carry 13, 13, 11, 9, 13 and 4%, and the other 18 together 37%.", "These are the 8 modes with the largest shares of the heat on this mesh of 1,210 wavevectors, each with its number of equivalent wavevectors, its frequency, speed and lifetime, and their joint share: branch 2 at q = (1/11, 0, 0), ×4, 10 cm⁻¹, 2.0 km/s, 12 ps, 3.0%; branch 1 at q = (1/11, 0, 1/5), ×8, 10 cm⁻¹, 1.3 km/s, 10 ps, 2.1%; branch 5 at q = (1/11, 1/11, 0), ×4, 29 cm⁻¹, 3.7 km/s, 2.5 ps, 1.9%; branch 5 at q = (1/11, 0, 1/5), ×8, 31 cm⁻¹, 3.0 km/s, 1.8 ps, 1.9%; branch 3 at q = (1/11, 0, 0), ×4, 19 cm⁻¹, 3.7 km/s, 2.3 ps, 1.9%; branch 1 at q = (1/11, 1/11, 1/5), ×8, 14 cm⁻¹, 1.3 km/s, 10.0 ps, 1.9%; branch 5 at q = (2/11, 1/11, 0), ×8, 43 cm⁻¹, 3.3 km/s, 1.6 ps, 1.7%; branch 1 at q = (1/11, 1/11, 0), ×4, 10 cm⁻¹, 1.4 km/s, 16 ps, 1.6%. The modes nearest Γ also stand for the longer waves that the mesh misses, so their shares, and those of the lowest frequencies, depend on the mesh. The four-phonon rates are sampled at random, so the lifetime and share of a mode that is scattered mostly that way can be far off.", "It would be 85% higher without four-phonon scattering, the same with one isotope of each element, and the same by relaxation times, which treat every collision as resisting the flow. Tunnelling between modes gives 51% of it, or 0.20 W/(m K), which is left out of the shares of the heat above. Our own correction for the longest sound waves, which phono3py's mesh samples poorly, gives 3% of the conductivity. In grains of 100 nm, whose walls scatter every phonon, it is 0.38 W/(m K), or 97% as much. Of the heat in those grains, tunnelling aside, half is carried below 42 cm⁻¹ and nine tenths below 122, and the lowest three branches carry 36%. With the bulk crystal's tunnelling, the conductivity within such a grain is 0.39 W/(m K) along a, 0.39 along b and 0.36 along c. Tunnelling isn't calculated again for the mean values without four-phonon scattering, with one isotope of each element and in grains, but is held at 0.20 W/(m K).", "By the fitted force constants, the lowest optical mode at Γ is 20 cm⁻¹, moving the atoms mostly perpendicular to c, with 64% of its kinetic energy on Ag and 31% on Se; and the lowest mode of the waves that double the cell, at the zone-boundary point q = (0, 0, 1), is 22 cm⁻¹, moving the atoms mostly perpendicular to c, with 67% of its kinetic energy on Ag and 33% on Se. Under 40 cm⁻¹ the fit can be off by tens of cm⁻¹, and can hide a weak instability.", "At 600 K its phonons are strongly damped. Heat then also shifts their frequencies, which is left out, and can change the value by a third or more.", "A separate calculation of its harmonic spectrum, by frozen waves, found no imaginary mode at its own wavevectors.", "The remaining notes are on the crystal's structure and ground state.", "The crystal's relaxation began in space group Cc with 8 atoms in the primitive cell, and ended within 0.03 Å of the higher symmetry of space group I-42d.", "An estimate puts this formula's other structure higher. It rests on a stored DFT result in the DFT code's r²SCAN+rVV10."]}, "run_times": {"this_property": ["Drawing of randomly displaced supercells: 1 s on 4 vCPUs (AMD EPYC).", "r²SCAN+rVV10 single point, 116 runs: from 9 s (32 atoms, 9 k-points) to 35 s (40 atoms, 12 k-points) on 16 vCPUs, summing to 31 min.", "r²SCAN+rVV10 single point, 28 runs (24 atoms): from 25 s (9 k-points) to 41 s (12 k-points) on 4 vCPUs (AMD EPYC), summing to 15 min.", "r²SCAN DFPT permittivity and Born charges with their ground state (8 atoms, 120 k-points, further k-points of its own for the field's response): 81 s on 16 vCPUs (AMD EPYC).", "phono3py and FourPhonon, phonon Boltzmann transport with three-phonon scattering and randomly sampled four-phonon processes, after a fit of force constants to given forces (8 atoms, 1,210 three-phonon q-points): 2.3 min on 16 vCPUs (Intel Xeon).", "Together these used 10 vCPU-hours."]}}